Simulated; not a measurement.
{"formula": "Mg2GeSe4", "space_group": "Pnma", "property": "elastic stiffness", "method": {"name": "r²SCAN, from the stresses under strains of about 1% with the atoms relaxed, at 0 K", "program": "dft", "known_error": "In our tests of r²SCAN on semiconductors and insulators without moments, the bulk modulus was typically 6% from the measured one (167 crystals), and the shear modulus 4%, mostly too high (57)."}, "notes": ["The constants are the independent ones, in Voigt's notation, with x along a and y in the plane of a and b.", "The first three moduli are a polycrystal's, as Hill's means of Reuss's and Voigt's bounds, and they give the sound speeds and the Debye temperature. The hydrostatic bulk modulus is a single crystal's, in the limit of zero pressure. The minimum conductivity is Cahill's estimate of what vibrations alone would carry in the same solid fully disordered, at high temperature, and isn't the crystal's.", "An elastically stable crystal can still have unstable vibrations.", "The remaining notes are on the crystal's structure and ground state.", "The gap in r²SCAN is typically 20 to 30% too narrow, by our tests."], "caution": "The crystal's structure or ground state is in some doubt; see the notes after the results.", "values": {"bulk_modulus_GPa": 47.9, "shear_modulus_GPa": 25.5, "young_modulus_GPa": 64.9, "poisson_ratio": 0.27, "elastically_stable": true, "elastic_constants_GPa": {"C11": 76.4, "C12": 32.2, "C13": 26.0, "C22": 74.8, "C23": 25.1, "C33": 119, "C44": 24.3, "C55": 22.0, "C66": 22.8}, "density_g_per_cm3": 4.32, "hydrostatic_bulk_modulus_GPa": 47.3, "bulk_modulus_bounds_GPa": [47.3, 48.5], "shear_modulus_bounds_GPa": [24.7, 26.3], "universal_anisotropy_index": 0.34, "bulk_over_shear_modulus": 1.88, "young_moduli_along_x_y_z_GPa": [60.4, 59.4, 106], "linear_compressibilities_along_x_y_z_per_TPa": [7.91, 8.31, 4.94], "longitudinal_sound_speed_km_per_s": 4.35, "transverse_sound_speed_km_per_s": 2.43, "mean_sound_speed_km_per_s": 2.71, "debye_temperature_K": 279, "minimum_lattice_thermal_conductivity_W_per_m_K": 0.62}, "structure": {"cell": {"a": 13.503, "b": 7.856, "c": 6.341}, "sites": [["Mg", "4a", 0, 0, 0], ["Mg", "4c", 0.2312, 0.25, 0.4968], ["Ge", "4c", 0.4116, 0.25, 0.9108], ["Se", "4c", 0.0709, 0.25, 0.748], ["Se", "4c", 0.4073, 0.25, 0.2787], ["Se", "8d", 0.168, 0.5157, 0.2458]], "relaxed_in": "r²SCAN", "starting_structure": "a calculated one from the Materials Project"}, "ground_state": {"method": "r²SCAN", "program": "dft", "energy_above_hull_meV_per_atom": 0, "magnetic_order": "none"}, "notes_on_the_results": {"notes": ["The remaining notes are on the crystal's structure and ground state.", "Learned potentials relaxed some other structures of this formula and put them higher, and DFT didn't calculate them, so one may still be lower."]}, "run_times": {"this_property": ["r²SCAN relaxation in a fixed cell for the elastic constants, 3 runs (28 atoms, 36 k-points): from 1.9 min (4 steps) to 2.2 min (5 steps) on 4 vCPUs (AMD EPYC), summing to 6.1 min.", "r²SCAN relaxation in a fixed cell for the elastic constants, 3 runs (28 atoms, 36 k-points, 5 steps): 4 to 5 s each on one H100 GPU, summing to 13 s.", "r²SCAN relaxation in a fixed cell for the elastic constants (28 atoms, 36 k-points, 3 steps): 16 s on 16 vCPUs (AMD EPYC).", "Together these used 29 vCPU-minutes and 13 s of an H100."]}}